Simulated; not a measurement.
{"formula": "K3Ac2NpSe6", "space_group": "C2/m", "property": "refractive index and optical absorption", "method": {"name": "r²SCAN+rVV10 by independent particles, moved to HSE06's gap, without excitons, local fields, phonons or spin–orbit coupling", "program": "dft", "known_error": "We have no test on magnets, and in our tests on 54 other crystals with direct gaps over 1.2 eV, it missed the refractive index measured below the gap by 3% on average."}, "notes": ["In a magnet one shift for all transitions is crude, and those within an ion's own shell, which colour many such crystals, are missing. With Np, spin–orbit coupling could lower the edge by anything from almost nothing to about 1.2 eV, and no value from this spectrum is corrected for that. If p, d or f levels of Np form a band edge, spin–orbit coupling mixes them, which can brighten a weak or forbidden transition, though not one that parity forbids, and can shrink the spread between polarisations. r²SCAN+rVV10 misplaces the f levels of Np, so the transitions from or to them are unreliable.", "Spin–orbit coupling, which is left out, splits a partly filled f shell, and may change the gap and this spectrum markedly.", "The onsets share the error of HSE06's gap. We have no test on such magnets, and in our tests on four magnetic dioxides of actinides HSE06 missed the measured gap by 0.3 eV on average.", "The remaining notes are on the crystal's structure and ground state.", "A partly filled 5f shell has several states in r²SCAN, and a calculation can end in one that is up to 0.1 eV per atom above the lowest, with another gap and another ranking of the magnetic orders.", "The ground state's moments on neptunium are the spins alone, without the orbital moments that spin–orbit coupling brings. The real moments on neptunium, and their order, may be quite different, or they may vanish.", "r²SCAN puts the filled 5f levels of neptunium too high and the empty ones too low, so the real gap may be much wider than r²SCAN's.", "With spin–orbit coupling a gap in r²SCAN+rVV10 is usually too narrow, so it needn't be nearer the real one than the gap without.", "r²SCAN+rVV10 can choose the wrong magnetic order, or give one to a crystal that really has none."], "caution": "The crystal's structure or ground state is in some doubt; see the notes after the results.", "values": {"refractive_index_at_long_wavelengths": 2.17, "electronic_permittivity": 4.69, "refractive_index_at_589_nm": 2.29, "refractive_index_at_589_nm_by_polarisation": {"perpendicular to the ab plane": 2.16, "along a": 2.32, "along b": 2.38}, "birefringence_at_long_wavelengths": 0.146, "birefringence_at_589_nm": 0.217, "abbe_number": null, "onset_of_direct_absorption_at_1_per_μm_eV": 2.65, "onset_above_band_gap_eV": 0.28, "onset_of_direct_absorption_at_10_per_μm_eV": 4.27, "direct_absorption_at_589_nm_per_μm": 0, "efficiency_of_an_ideal_solar_cell_0.5_μm_thick_by_direct_absorption_percent": 8.6}, "structure": {"cell": {"a": 7.748, "b": 13.42, "c": 7.997, "beta": 108.92}, "sites": [["K", "2a", 0, 0, 0], ["K", "4g", 0, 0.3321, 0], ["Ac", "4h", 0, 0.1668, 0.5], ["Np", "2d", 0, 0.5, 0.5], ["Se", "4i", 0.2522, 0, 0.7184], ["Se", "8j", 0.2335, 0.3392, 0.7192]], "relaxed_in": "r²SCAN+rVV10", "starting_structure": "a calculated one from the Alexandria database"}, "ground_state": {"method": "r²SCAN+rVV10", "program": "dft", "energy_above_hull_meV_per_atom": 6, "magnetic_order": "antiferromagnetic"}, "notes_on_the_results": {"notes": ["Every transition is moved up by 1.10 eV, which makes the least direct gap 2.58 eV, as in HSE06. The band gap in HSE06 is 2.37 eV, and without phonons nothing is absorbed between the two.", "The transition across r²SCAN+rVV10's least direct gap is forbidden or nearly so: its Kane energy 2|p|²/m is under 0.01 eV. The first transition at that point whose mean Kane energy is 1 eV or more lies 1.67 eV higher.", "Some polarisation reaches 1 per μm at 2.63 eV, and at 2.86 eV all of them do, a spread of 0.23 eV. The first polarisation lies along b and the last at 5° from c, 90° apart.", "Up to 10 eV, the mean ε₂, smoothed by 0.1 eV, has peaks of 0.99 at 2.9 eV, 0.90 at 3.6 eV, 4.8 at 5.3 eV and 7.5 at 7.5 eV.", "The mean index rises by 0.1473 from 656 to 486 nm, for an Abbe number of 8.7, which doesn't count, since the crystal absorbs at or near those wavelengths.", "Sunlight (AM1.5G) offers 7.9 mA/cm² above the band gap of 2.37 eV, of which a film 500 nm thick on a mirror, with no reflection at its front, absorbs 4.5 by direct transitions. With only the radiative loss of a perfect absorber with that gap, a film's efficiency would be 8.6%.", "The remaining notes are on the crystal's structure and ground state.", "The ground state's band edges weren't searched for again with spin–orbit coupling, so its gap with that may be too wide."]}, "run_times": {"this_property": ["HSE06 single point with band energies, 2 runs (24 atoms, 9 k-points, bands at 3 k-points, spin-polarised): 21 to 27 min each on 32 vCPUs (Intel Xeon).", "PBEsol+U single point, 2 runs (24 atoms, 4 k-points, spin-polarised): 44 s to 9.9 min each on 4 vCPUs (Intel Xeon).", "PBEsol+U search for the lowest filling of the orbitals (24 atoms, 4 k-points, spin-polarised, light settings): 5.6 min on 4 vCPUs (Intel Xeon).", "r²SCAN+rVV10 single point with independent-particle optics, 2 runs (24 atoms, 54 k-points, spin-polarised): 7.5 min (1 k-point for the optics, 111 empty bands) and 85 min (207 empty bands, k·p interpolation between the k-points) on 16 vCPUs (Intel Xeon).", "Together these used 52 vCPU-hours."]}}